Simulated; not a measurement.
{"formula": "IrSbP", "space_group": "P2_1/c", "property": "spin–orbit splittings at the band edges", "method": {"name": "r²SCAN with spin–orbit coupling", "program": "dft", "known_error": "In our tests on 11 semiconductors with no atom heavier than tellurium, r²SCAN's split-off energies were typically 5% under the measured ones (in Carrier and Wei, arXiv:cond-mat/0403409), while its gaps are usually too narrow, and its spin splittings have had only one test against measurement (Sakano et al., arXiv:1205.3005)."}, "notes": ["The bands, and so the gap, were made self-consistent with spin–orbit coupling, with no atom moved.", "The crystal has an inversion, which with time reversal keeps every level twofold, so no band's spins are split.", "Coordinates of k are in the reciprocal axes of the conventional cell."], "caution": "The crystal's structure or ground state is in some doubt; see the notes after the results.", "values": {"r²SCAN_gap_without_the_coupling_eV": 1.09, "r²SCAN_gap_with_the_coupling_eV": 1.04, "valence_top_at": "near k = (0.42, 0.5, −0.56)", "conduction_bottom_at": "near k = (0.04, 0, 0.04)", "valence_spin_splitting_meV": 0, "valence_spin_splitting_coefficient_α_eV_Å": 0, "conduction_spin_splitting_meV": 0, "conduction_spin_splitting_coefficient_α_eV_Å": 0}, "structure": {"cell": {"a": 6.246, "b": 6.19, "c": 6.265, "beta": 112.44}, "sites": [["Ir", "4e", 0.2058, 0.0168, 0.2018], ["Sb", "4e", 0.3434, 0.623, 0.1372], ["P", "4e", 0.1487, 0.136, 0.8254]], "relaxed_in": "r²SCAN", "starting_structure": "a calculated one from the Alexandria database"}, "ground_state": {"method": "r²SCAN", "program": "dft", "energy_above_hull_meV_per_atom": 0, "magnetic_order": "none"}, "notes_on_the_results": {"notes": ["Without the coupling, neither edge is a threefold level that lies clear of the other bands, so no split-off energy is given.", "The remaining notes are on the crystal's structure and ground state.", "Without spin–orbit coupling, a narrow gap in r²SCAN of a compound of Sb, Te, Hg or Tl can be too wide as well as too narrow."]}, "run_times": {"this_property": ["r²SCAN+SOC single point with band energies (12 atoms, 48 k-points, with a search for the band edges over many further k-points): 16 s on 16 vCPUs (AMD EPYC)."]}}